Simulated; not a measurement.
{"formula": "ZnPtF6", "space_group": "P-31c", "property": "phonon spectrum", "method": {"name": "harmonic phonons by finite displacements in r²SCAN", "program": "The DFT code for the forces and phonopy 4.13 for the interpolation, with our own scripts for the force constants and sums", "known_error": "In our tests of r²SCAN on insulators without moments, the highest optical frequency at Γ, without any longitudinal shift, was typically 1.3% from the measured one (91 crystals) and the entropy at 298 K 1.2% (62), with nine in ten within about 6 and 4%, but one soft polar mode was 30% too low."}, "notes": ["The force constants are from frozen waves at 4 distinct wavevectors, on a superlattice that is at least 9 Å across.", "The LO–TO splitting is from Born charges and ε∞ found by perturbation theory with r²SCAN.", "On a superlattice under 10 Å across the displacements may be off by 5% or more, since it has few of the long waves on which they rest.", "The sums over the modes are given whether or not the crystal survives to each temperature, and leave out anharmonicity and thermal expansion.", "An instability between the calculated wavevectors could be missed, as could a weak one to a uniform strain.", "The Debye temperature is that of a Debye spectrum with the same mean frequency, and can lie far from the usual one, which rests on the sound waves.", "The dispersion's lines are in the reciprocal axes of the conventional cell, and run from Γ up to the wave that doubles the primitive cell. A point with * is interpolated, which is least sure for the lowest branches, and can make a real mode imaginary. At ζ = 0 the longitudinal modes have their shift for that direction. On a superlattice under 10 Å across, a low mode with * can be off by half or more, as one was in our test of HfVGe.", "The values leave out spin–orbit coupling.", "The remaining notes are on the crystal's structure and ground state.", "In our tests on compounds of Rh, Ir, Pd, Pt or Au with oxygen or a halogen, the gap in r²SCAN was typically 30 to 50% narrower than HSE06's, which may itself be too wide.", "With spin–orbit coupling a gap in r²SCAN is usually too narrow, so it needn't be nearer the real one than the gap without."], "caution": "The crystal's structure or ground state is in some doubt; see the notes after the results.", "structure": {"cell": {"a": 4.908, "c": 9.3}, "sites": [["Zn", "2c", "1/3", "2/3", 0.25], ["Pt", "2b", 0, 0, 0], ["F", "12i", 0.0086, 0.3262, 0.1223]], "relaxed_in": "r²SCAN", "starting_structure": "a calculated one from the Alexandria database"}, "values": {"has_imaginary_modes": false, "highest_frequency_cm-1": 644, "optical_frequencies_at_gamma_cm-1": [79, 79, 102, 102, 123, 138, 138, 138, 174, 174, 179, 179, 180, 205, 217, 217, 231, 241, 241, 241, 250, 250, 273, 277, 297, 297, 308, 310, 310, 330, 339, 344, 344, 534, 534, 558, 558, 559, 570, 570, 589, 589, 607, 614, 644], "frequencies_at_zone_boundary_cm-1": {"A": [45, 45, 45, 45, 70, 70, 128, 128, 128, 128, 172, 172, 172, 172, 181, 181, 216, 216, 226, 226, 226, 226, 267, 267, 273, 273, 273, 273, 290, 290, 332, 332, 332, 332, 341, 341, 543, 543, 543, 543, 583, 583, 583, 583, 610, 610, 642, 642], "M": [60, 72, 83, 92, 94, 94, 112, 114, 122, 133, 133, 148, 149, 167, 170, 175, 178, 224, 226, 233, 240, 245, 250, 256, 268, 272, 282, 291, 295, 298, 303, 312, 329, 343, 349, 351, 536, 538, 562, 565, 574, 576, 577, 586, 601, 604, 613, 631], "L": [71, 71, 79, 79, 93, 93, 127, 127, 129, 129, 137, 137, 153, 153, 173, 173, 190, 190, 233, 233, 248, 248, 257, 257, 271, 271, 278, 278, 289, 289, 324, 324, 331, 331, 349, 349, 548, 548, 555, 555, 577, 577, 584, 584, 601, 601, 619, 619]}, "dispersion_cm-1": {"(ζ, 0, 0)": {"ζ = 0": [0, 0, 0, 79, 79, 102, 102, 123, 138, 138, 138, 174, 179, 179, 180, 196, 205, 217, 217, 231, 241, 241, 243, 250, 250, 273, 277, 297, 297, 308, 310, 312, 330, 339, 344, 352, 534, 549, 558, 559, 570, 570, 589, 589, 607, 614, 621, 644], "ζ = 1/4*": [37, 45, 67, 81, 81, 103, 105, 131, 132, 139, 141, 158, 161, 170, 171, 178, 186, 220, 229, 232, 238, 244, 248, 264, 270, 272, 274, 279, 290, 294, 321, 323, 333, 333, 346, 349, 540, 546, 551, 560, 565, 580, 585, 588, 603, 608, 627, 632], "ζ = 1/2": [60, 72, 83, 92, 94, 94, 112, 114, 122, 133, 133, 148, 149, 167, 170, 175, 178, 224, 226, 233, 240, 245, 250, 256, 268, 272, 282, 291, 295, 298, 303, 312, 329, 343, 349, 351, 536, 538, 562, 565, 574, 576, 577, 586, 601, 604, 613, 631]}, "(ζ, ζ, 0)": {"ζ = 0": [0, 0, 0, 79, 79, 102, 102, 123, 138, 138, 138, 174, 179, 179, 180, 196, 205, 217, 217, 231, 241, 241, 243, 250, 250, 273, 277, 297, 297, 308, 310, 312, 330, 339, 344, 352, 534, 549, 558, 559, 570, 570, 589, 589, 607, 614, 621, 644], "ζ = 1/3*": [81, 81, 82, 84, 85, 85, 117, 119, 119, 136, 137, 137, 159, 159, 160, 177, 177, 221, 223, 238, 238, 250, 261, 261, 261, 279, 279, 284, 292, 292, 305, 326, 329, 329, 352, 352, 544, 550, 550, 551, 567, 567, 588, 588, 603, 605, 621, 621], "ζ = 1/2": [60, 72, 83, 92, 94, 94, 112, 114, 122, 133, 133, 148, 149, 167, 170, 175, 178, 224, 226, 233, 240, 245, 250, 256, 268, 272, 282, 291, 295, 298, 303, 312, 329, 343, 349, 351, 536, 538, 562, 565, 574, 576, 577, 586, 601, 604, 613, 631]}, "(0, 0, ζ)": {"ζ = 0": [0, 0, 0, 79, 79, 102, 102, 123, 138, 138, 138, 174, 174, 179, 179, 205, 210, 217, 217, 231, 241, 241, 248, 250, 250, 273, 277, 297, 297, 308, 310, 310, 330, 344, 344, 347, 534, 534, 558, 558, 570, 570, 589, 589, 607, 614, 638, 644], "ζ = 1/4*": [23, 23, 36, 66, 66, 101, 113, 113, 136, 136, 158, 172, 172, 177, 177, 200, 208, 220, 220, 226, 234, 234, 256, 259, 259, 275, 278, 287, 287, 302, 320, 320, 335, 341, 341, 345, 536, 536, 552, 552, 576, 576, 588, 588, 608, 613, 639, 644], "ζ = 1/2": [45, 45, 45, 45, 70, 70, 128, 128, 128, 128, 172, 172, 172, 172, 181, 181, 216, 216, 226, 226, 226, 226, 267, 267, 273, 273, 273, 273, 290, 290, 332, 332, 332, 332, 341, 341, 543, 543, 543, 543, 583, 583, 583, 583, 610, 610, 642, 642]}}, "density_of_states": {"bin_width_cm-1": 40, "percent_of_modes": [1, 6, 8, 12, 9, 7, 14, 8, 10, 0, 0, 0, 0, 7, 10, 8, 0]}, "mean_frequency_cm-1": 301, "mean_frequency_by_element_cm-1": {"Zn": 186, "Pt": 197, "F": 337}, "debye_temperature_of_the_mean_frequency_K": 577, "widest_gap_cm-1": 180, "branch_groups": [{"branches": 36, "range_cm-1": [0, 354], "kinetic_energy_percent": {"F": 70, "Zn": 17, "Pt": 14}}, {"branches": 12, "range_cm-1": [534, 644], "kinetic_energy_percent": {"F": 91}}], "zero_point_energy_meV_per_atom": 55.9, "vibrational_free_energy_meV_per_atom": {"50 K": 56, "100 K": 53, "200 K": 42, "298 K": 22, "600 K": -78, "1000 K": -267}, "vibrational_entropy_J_per_K_mol_atoms": {"50 K": 1.9, "100 K": 6.6, "200 K": 15.9, "298 K": 23.4, "600 K": 39.0, "1000 K": 51.3}, "isochoric_heat_capacity_J_per_K_mol_atoms": {"50 K": 3.9, "100 K": 9.9, "200 K": 17.0, "298 K": 20.4, "600 K": 23.6, "1000 K": 24.4}, "isochoric_specific_heat_at_298_K_J_per_g_K": 0.435, "mean_on_site_force_constant_N_per_m": {"Zn": 163, "Pt": 827, "F": 162}, "rms_displacement_along_one_axis_at_298_K_Å": {"Zn": 0.089, "Pt": 0.075, "F": 0.109}, "rms_displacement_along_one_axis_at_0_K_Å": {"Zn": 0.042, "Pt": 0.029, "F": 0.061}, "rms_displacement_by_axis_at_298_K_Å": {"Zn": {"c": 0.086, "perpendicular to c": 0.091}, "Pt": {"c": 0.072, "perpendicular to c": 0.077}, "F": {"c": 0.113, "perpendicular to c": 0.107}}}, "ground_state": {"method": "r²SCAN", "program": "dft", "energy_above_hull_meV_per_atom": 5, "magnetic_order": "none"}, "notes_on_the_results": {"notes": ["The optical frequencies at Γ are without the shift of the longitudinal modes, which takes none above the highest.", "The zone's boundary is listed only where a wave doubles the cell. The softest mode there has 52% of its kinetic energy on Pt, 33% on F and 15% on Zn, and moves the atoms mostly perpendicular to c.", "The remaining notes are on the crystal's structure and ground state.", "The crystal lies 5 meV per atom above another structure of this formula, a measured one (COD 1536605) in space group R-3."]}, "run_times": {"this_property": ["r²SCAN single point, 11 runs (16 atoms, 96 k-points): 11 to 24 s each on 4 vCPUs (AMD EPYC), summing to 3.7 min.", "r²SCAN single point, 32 runs (32 atoms, 48 k-points): 9 to 20 s each on 16 vCPUs (AMD EPYC), summing to 7.5 min.", "r²SCAN DFPT permittivity and Born charges with their ground state (16 atoms, 75 k-points, further k-points of its own for the field's response): 15 s on 16 vCPUs (AMD EPYC).", "phonopy, phonon spectrum and thermal properties from given force constants (16 atoms): 5 s on 4 vCPUs (AMD EPYC).", "phonopy, phonon density of states from given force constants (16 atoms): 3 s on 4 vCPUs (AMD EPYC).", "phonopy, phonon dispersion from given force constants (16 atoms): 2 s on 4 vCPUs (AMD EPYC).", "Together these used 2.3 vCPU-hours."]}}